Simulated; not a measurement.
{"step": "CF2C(O)O* → CFC(O)O* + F*", "face": "Cu(111)", "about": "Part of a network of reactions for the thermal atomic layer deposition of Cu on itself. The slab was cut from the crystal at rev-vdW-DF2's lattice (a = 3.608 Å), and is 6.2 Å thick, with its lowest 50% of atoms held. In rev-vdW-DF2's tests of this slab with Cl, CO and an adatom, a finer k-mesh than the energies' moved an energy of adsorption by up to 0.02 eV (1.4%), a wider cell (where the site was the same) by 0.03 eV (2.2%), and more held layers by 0.04 eV (3.0%), where the percentages are of those energies' mean size.", "method": "Plane-wave PAW DFT in our DFT code. rev-vdW-DF2 made the structures and vibrations, from starts that learned potentials proposed, and r²SCAN+rVV10, optB88-vdW and RPBE are single points on those structures. optB88-vdW is close kin to rev-vdW-DF2, so their agreement shows little, and RPBE has no dispersion, so it binds large fragments too weakly. A star marks what is adsorbed. Each fragment is alone in its cell on a clean face, where a film that grows is crowded and rough. Energies are electronic, with no zero-point energy unless they say so. The slab is Cu64, with its lowest 32 atoms held, in a cell of 0.90 nm² by 22.5 Å, with a dipole correction. Its k-mesh is 2×2 shifted for structures and 4×4 shifted for energies, which are extrapolated from a Gaussian smearing of 0.2 eV. Each energy had a search for lower electronic states. rev-vdW-DF2's also tested for a magnet, and the other methods have spin only where it found one. Wavenumbers are with the slab held still, so by the reduced mass the stretch of a bond to one of its atoms is too low, by up to about half where that atom is much the lighter. Reactants and products are each at their lowest found, and apart, from runs that aren't among those timed here. Atoms count as bonded within 1.22 times the sum of their covalent radii plus 0.1 Å, and hollows of different stacking aren't told apart.", "search": "The learned potential PET-MAD began 18 scans and 40 guesses with the bonds half made, and refined the lowest, which it also tried at 24 other places. Another learned potential climbed from 32 copies of the lowest tops. DFT tried 3 of the lowest paths, and a lower one may exist. Moves between sites and conformers are taken to be faster than the step. One calculator jumped between all these structures, which is the likely cause of any warning on its trajectory's energy.", "known_errors": ["Against 15 barriers of small molecules on Ru, Rh, Ir and NiAl, derived from measurements (three are those of functionals that match molecular beams, one of them RPBE), the mean absolute error was 0.41 eV (46% of the mean size) in rev-vdW-DF2, 0.50 (55%) in r²SCAN+rVV10, 0.35 (39%) in optB88-vdW and 0.16 (18%) in RPBE. On average rev-vdW-DF2 put the 7 from the gas 0.56 eV (77%) too low, the 5 splittings on the surface 0.29 eV (31%) too low and the 3 recombinations 0.28 eV (22%) too high. In rev-vdW-DF2, 29 differences between them of over 0.2 eV (0.87 on average) were 58% off, and 86% had the right sign. So rev-vdW-DF2 missed our pass mark (0.2 eV and 25%, with differences under 50% off and 85% right in sign). RPBE met it. Trends between faces are barely tested. No measured case had a halogen, a precursor or a large ligand, or was on Mo or a silicide.", "A random 162 steps were searched again on PET-MAD alone, about three times as hard and from another seed. In rev-vdW-DF2 its top was over 0.1 eV lower (about 14% of a typical barrier) in 24, and that much higher in 11. Only 10 of the lower ones were converged saddles that lead to the products, and those were at most 0.5 eV lower.", "As a test of the program alone, VASP made r²SCAN+rVV10 single points on the same structures for 1099 steps of smaller fragments without spin. Its barriers differed from our DFT code's by a mean 0.004 eV (0.6% of their mean size), and by at most 0.03."], "outcome": "The top is a saddle that was converged on DFT's forces, with a negative curvature along its mode. DFT relaxations from its two sides gave the structures before and after it. Those could stop at 0.05 eV/Å, so either may be a shelf and no true minimum.", "top_above_the_reactants_eV": {"rev-vdW-DF2": 0.7, "r²SCAN+rVV10": 0.66, "optB88-vdW": 0.66, "RPBE": 0.71, "range": "0.05 eV, 7% of their mean size (0.04 eV without RPBE)"}, "reaction_energy_eV": {"rev-vdW-DF2": 0.12, "r²SCAN+rVV10": -0.02, "optB88-vdW": 0.1, "RPBE": 0.15, "range": "0.17 eV, of values near zero (0.14 eV without RPBE)", "signs": "too near zero to tell"}, "rates": {"about": "By transition-state theory, at kT/h over the highest in free energy of the top and the two sides, with no tunnelling, diffusion or count of equivalent paths. Where two fragments meet, a constant is per site, and is to be multiplied by both coverages. The adsorbate's atoms vibrate harmonically on a rigid slab, with imaginary modes and those under 50 cm⁻¹ raised to that, which understates the entropy of what is loosely bound.", "°C": [200, 300, 400], "forward": {"rev-vdW-DF2_zero_point_change_to_the_top_eV": -0.06, "rev-vdW-DF2_prefactor_over_the_top_at_300_°C_per_s": "1.2e+13", "log10_rate_constant_per_s": {"rev-vdW-DF2": [6.2, 7.5, 8.4], "r²SCAN+rVV10": [6.5, 7.7, 8.6], "optB88-vdW": [6.6, 7.8, 8.7], "RPBE": [6.0, 7.3, 8.3], "range": [0.6, 0.5, 0.4], "range_without_RPBE": [0.4, 0.3, 0.3]}}, "backward": {"rev-vdW-DF2_zero_point_change_to_the_top_eV": 0.01, "rev-vdW-DF2_prefactor_over_the_top_at_300_°C_per_s": "5.9e+12", "log10_rate_constant_per_s": {"rev-vdW-DF2": [6.5, 7.6, 8.4], "r²SCAN+rVV10": [5.4, 6.7, 7.6], "optB88-vdW": [6.8, 7.8, 8.6], "RPBE": [6.8, 7.8, 8.6], "range": [1.4, 1.1, 1.0], "range_without_RPBE": [1.4, 1.1, 1.0]}}}, "in_rev-vdW-DF2": {"apart": {"CF2C(O)O*": "O to 1 Cu (×2); C to 1 Cu", "F*": "F to 3 Cu", "CFC(O)O*": "O to 2 Cu; C to 2 Cu"}, "along_the_path": {"before": {"eV_against_the_top_on_the_structures_mesh": -0.56, "parting_C4–F5_Å": 1.41, "bonded": "O to 2 Cu; C to 1 Cu"}, "top": {"eV_against_the_top_on_the_structures_mesh": 0.0, "parting_C4–F5_Å": 2.15, "bonded": "O to 2 Cu; C to 1 Cu; F to 1 Cu"}, "after": {"eV_against_the_top_on_the_structures_mesh": -0.38, "parting_C4–F5_Å": 3.81, "bonded": "O to 3 Cu; C to 3 Cu; F to 2 Cu"}}, "at_the_top": {"bonds_to_the_slab_Å": {"O3–Cu(s)": [2.06, 2.1], "C4–Cu(s)": [1.91], "F5–Cu(s)": [2.04]}, "own_bonds_Å": {"O1–C2": 1.21, "C2–O3": 1.34, "C2–C4": 1.54, "C4–F6": 1.31}, "bader_charge_e": -1.29, "bader_charges_e": {"O1": -1.06, "C2": 1.59, "O3": -1.11, "C4": 0.57, "F5": -0.65, "F6": -0.62}, "work_function_eV": {"clean": 5.02, "with_it": 5.99}, "d_band_centre_of_the_bonded_atoms_when_clean_eV": -2.44, "largest_move_of_a_slab_atom_Å": 0.12, "wavenumbers_cm-1": "194i 55 61 83 122 209 215 238 261 304 370 510 660 705 899 1053 1203 1709", "structure_Å": "O1 0.00 0.00 3.65; C2 0.25 0.20 2.48; O3 0.25 -0.72 1.50; C4 0.56 1.59 1.92; F5 2.60 0.95 1.70; F6 0.76 2.46 2.88; Cu(s) -1.05 -0.18 0.00; Cu(s) 1.63 -0.21 0.01; Cu(s) 0.28 2.09 0.09; Cu(s) 2.91 2.08 0.03"}}, "run_times": ["a search for a fragment's poses with the learned potential PET-MAD (70 atoms): 488 s on 16 vCPUs (Intel Xeon).", "a search for a step's saddles with the learned potential PET-MAD (70 atoms): 673 s on 16 vCPUs (AMD EPYC).", "rev-vdW-DF2 search for a saddle and its ends in our DFT code, with the learned potential PET-MAD choosing the steps, 2 runs (70 atoms): 340 to 611 s each on 16 vCPUs (AMD EPYC).", "rev-vdW-DF2 relaxation of a slab in our DFT code (64 atoms): 33 s on 16 vCPUs (AMD EPYC).", "rev-vdW-DF2 single point on a slab in our DFT code, with a search for lower electronic states, 3 runs (64 to 70 atoms): 61 to 428 s each on 16 vCPUs (AMD EPYC, Intel Xeon).", "r²SCAN+rVV10 single point on a slab in our DFT code, with a search for lower electronic states, 2 runs (64 to 70 atoms): 156 to 173 s each on 16 vCPUs (AMD EPYC).", "optB88-vdW single point on a slab in our DFT code, with a search for lower electronic states, 2 runs (64 to 70 atoms): 51 to 125 s each on 16 vCPUs (AMD EPYC, Intel Xeon).", "RPBE single point on a slab in our DFT code, with a search for lower electronic states, 2 runs (64 to 70 atoms): 42 to 107 s each on 16 vCPUs (AMD EPYC, Intel Xeon).", "searches for saddles and their ends with a learned potential, and not DFT (70 atoms): 17 s on one shared H100.", "rev-vdW-DF2 force constants of an adsorbate by finite differences in our DFT code (70 atoms): 630 s on 16 vCPUs (AMD EPYC)."]}